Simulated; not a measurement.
{"step": "Al(CH3)3* + RhF6* → Al(CH3)3F* + RhF5*", "face": "Rh(111)", "about": "Part of a network of reactions for the thermal atomic layer deposition of Rh on itself. The slab was cut from the crystal at rev-vdW-DF2's lattice (a = 3.811 Å), and is 6.6 Å thick, with its lowest 50% of atoms held. In rev-vdW-DF2's tests of this slab with Cl, CO and an adatom, a finer k-mesh than the energies' moved an energy of adsorption by up to 0.01 eV (0.6%), a wider cell (where the site was the same) by 0.04 eV (2.1%), and more held layers by 0.06 eV (3.0%), where the percentages are of those energies' mean size. The clean slab has no moment in rev-vdW-DF2, but r²SCAN+rVV10 has a magnetic state that is 3 meV an atom lower, which isn't used.", "method": "Plane-wave PAW DFT in our DFT code. rev-vdW-DF2 made the structures and vibrations, from starts that learned potentials proposed, and r²SCAN+rVV10, optB88-vdW and RPBE are single points on those structures. optB88-vdW is close kin to rev-vdW-DF2, so their agreement shows little, and RPBE has no dispersion, so it binds large fragments too weakly. A star marks what is adsorbed. Each fragment is alone in its cell on a clean face, where a film that grows is crowded and rough. Energies are electronic, with no zero-point energy unless they say so. The slab is Rh100, with its lowest 50 atoms held, in a cell of 1.57 nm² by 25 Å, with a dipole correction. Its k-mesh is 2×2 shifted for structures and 3×3 for energies, which are extrapolated from a Gaussian smearing of 0.2 eV. Each energy had a search for lower electronic states. rev-vdW-DF2's also tested for a magnet, and the other methods have spin only where it found one. Wavenumbers are with the slab held still, so by the reduced mass the stretch of a bond to one of its atoms is too low, by up to about half where that atom is much the lighter. Reactants and products are each at their lowest found, and apart, from runs that aren't among those timed here. For a metal complex that any cycle doses, a whole silane, H2, O2, O3 and N2O, that is only among the forms in which it lands from the gas. Atoms count as bonded within 1.22 times the sum of their covalent radii plus 0.1 Å, and hollows of different stacking aren't told apart.", "search": "The learned potential PET-MAD began 36 scans and 80 guesses with the bonds half made, and refined the lowest, which it also tried at 24 other places. Another learned potential climbed from 32 copies of the lowest tops. DFT tried 1 of the lowest paths, and a lower one may exist. Moves between sites and conformers are taken to be faster than the step. One calculator jumped between all these structures, which is the likely cause of any warning on its trajectory's energy.", "known_errors": ["Against 15 barriers of small molecules on Ru, Rh, Ir and NiAl, derived from measurements (three are those of functionals that match molecular beams, one of them RPBE), the mean absolute error was 0.41 eV (46% of the mean size) in rev-vdW-DF2, 0.50 (55%) in r²SCAN+rVV10, 0.35 (39%) in optB88-vdW and 0.16 (18%) in RPBE. On average rev-vdW-DF2 put the 7 from the gas 0.56 eV (77%) too low, the 5 splittings on the surface 0.29 eV (31%) too low and the 3 recombinations 0.28 eV (22%) too high. In rev-vdW-DF2, 29 differences between them of over 0.2 eV (0.87 on average) were 58% off, and 86% had the right sign. So rev-vdW-DF2 missed our pass mark (0.2 eV and 25%, with differences under 50% off and 85% right in sign). RPBE met it. Trends between faces are barely tested. No measured case had a halogen, a precursor or a large ligand, or was on Mo or a silicide.", "In all 26 whole reactions that were checked against tabulated enthalpies (of metal halides, carbonyls and RuO₄), all four methods put the way from the gaseous precursor to the film too far uphill, by a mean 1.6 to 1.9 eV a molecule (47% to 57% of the mean size). Their spread doesn't show this error, and how it's shared among the steps is unknown.", "A random 162 steps were searched again on PET-MAD alone, about three times as hard and from another seed. In rev-vdW-DF2 its top was over 0.1 eV lower (about 14% of a typical barrier) in 24, and that much higher in 11. Only 10 of the lower ones were converged saddles that lead to the products, and those were at most 0.5 eV lower.", "As a test of the program alone, VASP made r²SCAN+rVV10 single points on the same structures for 1099 steps of smaller fragments without spin. Its barriers differed from our DFT code's by a mean 0.004 eV (0.6% of their mean size), and by at most 0.03."], "outcome": "On the lowest proposed path DFT couldn't converge this step's saddle, so the barrier is only an estimate, which may be too high or too low. The top is no stationary point: DFT relaxed it with its reacting coordinates held where PET-MAD's path was highest, and with springs on any other bond within the adsorbate that was about to part. ", "reaction_energy_eV": {"rev-vdW-DF2": -1.33, "r²SCAN+rVV10": -1.53, "optB88-vdW": -1.46, "RPBE": -1.26, "range": "0.27 eV, 19% of their mean size (0.20 eV without RPBE)", "signs": "agree"}, "in_rev-vdW-DF2": {"apart": {"Al(CH3)3*": "Al to 3 Rh; C to 1 Rh (×2)", "RhF6*": "F to 1 Rh (×3)", "Al(CH3)3F*": "C to 1 Rh; F to 1 Rh", "RhF5*": "Rh to 2 Rh; F to 1 Rh (×4)"}, "at_the_top": {"bonds_to_the_slab_Å": {"Al1–Rh(s)": [2.48, 2.49, 2.5], "C2–Rh(s)": [2.16], "C10–Rh(s)": [2.15], "Rh14–Rh(s)": [2.54], "F16–Rh(s)": [2.21], "F17–Rh(s)": [2.23, 2.23], "F19–Rh(s)": [2.14, 2.15], "F20–Rh(s)": [2.21]}, "own_bonds_Å": {"Al1–C2": 2.33, "Al1–C6": 1.95, "Al1–C10": 2.38, "Rh14–F15": 1.91, "Rh14–F16": 2.05, "Rh14–F17": 2.13, "Rh14–F18": 1.88, "Rh14–F20": 2.06}, "bader_charge_e": -0.89, "bader_charges_e": {"Al1": 2.14, "C2": -0.38, "C6": -0.72, "C10": -0.34, "Rh14": 1.51, "F15": -0.49, "F16": -0.59, "F17": -0.6, "F18": -0.49, "F19": -0.59, "F20": -0.59}, "work_function_eV": {"clean": 5.42, "with_it": 6.1}, "d_band_centre_of_the_bonded_atoms_when_clean_eV": -1.77, "largest_move_of_a_slab_atom_Å": 0.2, "wavenumbers_cm-1": "124i 38 44 53 63 64 94 98 113 120 134 138 151 156 159 169 173 187 194 198 208 209 226 230 256 275 291 374 375 390 404 410 417 540 581 610 626 635 669 672 710 725 1178 1199 1215 1347 1359 1373 1386 1391 1405 2821 2834 2866 2875 2938 2988 2998 3018 3022"}}, "notes": ["RhF6* is taken as it lands from the gas, with no full bond from its Rh to the slab. A form with one may be much lower, and may be the one in which it lands on another face.", "Whatever has over nine atoms other than H is in a wider cell than the rest. Each energy is taken against its own cell's clean slab.", "Past the top further bonds part, to give Al(CH3)F* + RhF5* + 2 CH3*, so the path doesn't end at the equation's products, and any backward rate follows only from detailed balance.", "In rev-vdW-DF2, r²SCAN+rVV10, optB88-vdW the top lies below the reactants or the products, so the barrier is only the rise to the higher of those."], "doubts": ["Some of these results are doubtful; see the notes after them."], "notes_on_the_results": {"doubts": ["RhF6* has a moment, but r²SCAN+rVV10 would make the whole slab a magnet. So that method ran without spin, and its energy includes rev-vdW-DF2's change with spin, of -0.07 eV.", "Al(CH3)3F* has a pose 1.31 eV lower in rev-vdW-DF2 that counts as broken, though its Al–C distance is only 2.74 Å, so its energy depends on where a bond is taken to end.", "The minimum just before the top, with the reactants side by side, lies 0.25 eV below them apart, so the barrier from there is that much higher."]}, "run_times": ["a search for a fragment's poses with the learned potential PET-MAD (113 atoms): 1,827 s on 16 vCPUs (AMD EPYC).", "a search for a step's saddles with the learned potential PET-MAD (120 atoms): 5,819 s on 16 vCPUs (AMD EPYC).", "rev-vdW-DF2 search for a saddle and its ends in our DFT code, with the learned potential PET-MAD choosing the steps (120 atoms): 13,629 s on 16 vCPUs (Intel Xeon).", "rev-vdW-DF2 relaxation of a slab in our DFT code (100 atoms): 59 s on 16 vCPUs (AMD EPYC).", "rev-vdW-DF2 single point on a slab in our DFT code, with a search for lower electronic states, 3 runs (100 to 120 atoms): 37 to 1,311 s each on 16 vCPUs (AMD EPYC).", "r²SCAN+rVV10 single point on a slab in our DFT code, with a search for lower electronic states, 2 runs (100 to 120 atoms): 352 to 497 s each on 16 vCPUs (AMD EPYC).", "optB88-vdW single point on a slab in our DFT code, with a search for lower electronic states, 2 runs (100 to 120 atoms): 75 to 494 s each on 16 vCPUs (AMD EPYC, Intel Xeon).", "RPBE single point on a slab in our DFT code, with a search for lower electronic states, 2 runs (100 to 120 atoms): 57 to 293 s each on 16 vCPUs (AMD EPYC, Intel Xeon).", "searches for saddles and their ends with a learned potential, and not DFT (120 atoms): 42 s on one shared H100.", "rev-vdW-DF2 force constants of an adsorbate by finite differences in our DFT code, 4 runs (120 atoms): 1,006 to 2,391 s each on 16 vCPUs (AMD EPYC, Intel Xeon)."]}